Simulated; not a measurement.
{"formula": "La3Cu", "space_group": "Cmcm", "property": "surface energy and work function", "of": {"face": "(0 1 0)", "termination": "La, with 2 La at 0.73 Å beneath it as cut"}, "method": {"name": "r²SCAN on a slab", "program": "dft", "known_error": "In our r²SCAN tests, work functions were 0.2 eV too low on average and up to 0.7 (37 faces of 16 crystals), and five elements' mean surface energies within 21% of measurement; compounds' are untested."}, "notes": ["The surface stress is rough: in our test on one face of a metal, it went from 0.8 to 1.9 N/m with the mesh and the thickness.", "The cut breaks 25.5 La–La (3.53 to 3.82 Å) and 5.1 La–Cu (3.82 Å) bonds per nm², for the two new faces together.", "The slab is bare and stoichiometric. A learned potential (PET-OMat) chose its cut and starting positions, from which r²SCAN relaxed it. A reconstruction may have been missed, and no other thickness was tried."], "values": {"surface_energy_J_per_m2": 0.71, "work_function_eV": 3.11, "tensile_surface_stress_averaged_over_directions_N_per_m": 0.2, "outer_atoms_move_out_from_slab_middle_A": {"La": -0.4}}, "structure": {"cell": {"a": 3.829, "b": 12.473, "c": 10.236}, "sites": [["La", "4c", 0, 0.0761, 0.25], ["La", "8f", 0, 0.3656, 0.0542], ["Cu", "4c", 0, 0.7702, 0.25]], "relaxed_in": "r²SCAN", "starting_structure": "a calculated one from the Alexandria database", "slab": {"atoms": 24, "thickness_A": 18.7, "surface_cell": {"a": 3.83, "b": 10.24, "gamma": 90.0}}}, "ground_state": {"method": "r²SCAN", "program": "dft", "energy_above_hull_meV_per_atom": 17, "magnetic_order": "none"}, "run_times": {"this_property": ["The learned potential PET-OMat, first guess at the structure, which DFT may not use (8 atoms): 7 s on 4 vCPUs (AMD EPYC).", "The learned potential PET-OMat, screening and relaxations of candidate slabs, 3 runs (at most 112 atoms): from 41 s (1 face) to 2.7 min (14 faces) on 16 vCPUs (AMD EPYC), summing to 4.6 min.", "r²SCAN relaxation in a fixed cell, 4 runs (cell with vacuum): from 36 s (24 atoms, 40 k-points, 5 steps) to 1.7 min (24 atoms, 30 k-points, 6 steps) on 16 vCPUs, summing to 4.0 min.", "r²SCAN single point, 7 runs: from 16 s (8 atoms, 945 k-points) to 1.9 min (24 atoms, 75 k-points, cell with vacuum) on 16 vCPUs, summing to 5.2 min.", "Together these used 3.7 vCPU-hours.", "These runs were for 4 cuts of its faces together."]}}